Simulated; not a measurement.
{"formula": "CaZnSnAs2", "space_group": "Cmc2_1", "property": "band gap under pressure", "method": {"name": "r²SCAN, from cells of slightly less and more volume with the shape and atoms relaxed, at 0 K", "program": "dft", "known_error": "In our tests of r²SCAN on nine mostly stiff crystals without moments, the gap's dE/d ln V was on average 1.0 eV from the measured one and its dE/dP 7 meV per GPa, though a soft crystal's error per GPa can be many times that."}, "notes": ["The slopes leave out spin–orbit coupling, which can change them."], "caution": "Some of these results are doubtful; see the notes after them.", "structure": {"cell": {"a": 4.095, "b": 14.641, "c": 8.237}, "sites": [["Ca", "4a", 0, 0.1757, 0], ["Zn", "4a", 0, 0.3967, 0.1929], ["Sn", "4a", 0, 0.0841, 0.3632], ["As", "4a", 0, 0.1957, 0.6355], ["As", "4a", 0, 0.4746, 0.4678]], "relaxed_in": "r²SCAN", "starting_structure": "a calculated one from the Open Quantum Materials Database"}, "values": {"gap_slope_with_pressure_meV_per_GPa": null, "gap_slope_with_log_volume_eV": null, "least_direct_gap_slope_with_log_volume_eV": -0.59, "hydrostatic_bulk_modulus_GPa": 46.1}, "ground_state": {"method": "r²SCAN", "program": "dft", "energy_above_hull_meV_per_atom": 84, "band_gap_eV": 0.98, "band_gap_with_spin_orbit_eV": 0.97, "magnetic_order": "none"}, "notes_on_the_results": {"notes": ["With 2% less and more volume (steps of 0.02 in ln V), and the shape and atoms relaxed, the pressure changes by +0.96 and −0.88 GPa, which is a bulk modulus of 46.1 GPa. Each 1% of volume changes a by 0.25%, b by 0.42% and c by 0.33%.", "The r²SCAN gap changes by −40 meV when squeezed and by +12 meV when stretched. Those make no single slope, as the bottom of the conduction bands moves to another k-point when stretched. The squeezed side alone gives a dE/d ln V of 1.98 eV and the stretched side 0.61, and neither counts as a result.", "The least direct gap changes by +10 meV when squeezed and by −14 meV when stretched, so its dE/d ln V is −0.59 eV and its dE/dP is 12.7 meV per GPa.", "A slope of under 1 eV in the volume is within the method's error, so even its sign is unsure.", "The remaining notes are on the crystal's structure and ground state.", "At its size, the gap in r²SCAN is typically 20 to 40% too narrow, by our tests, and can be under half the real one."]}, "run_times": {"this_property": ["r²SCAN relaxation in a fixed cell, 6 runs (10 atoms, 162 k-points): from 15 s (3 steps) to 19 s (5 steps) on 16 vCPUs (AMD EPYC), summing to 1.7 min.", "r²SCAN single point with band energies, 3 runs (10 atoms, bands at 29 k-points): from 16 s (48 k-points) to 18 s (40 k-points) on 4 vCPUs (AMD EPYC), summing to 50 s.", "Together these used 31 vCPU-minutes."]}}